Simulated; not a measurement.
{"formula": "PrRh3C", "space_group": "Pm-3m", "property": "Seebeck coefficient against doping and temperature", "of": {"carriers": "holes"}, "method": {"name": "Boltzmann equation at a constant relaxation time, on HSE06's bands without spin–orbit coupling, as our own script fitted them to its levels and r²SCAN's", "program": "Our DFT code and BoltzTraP2 26.3.1", "known_error": "In our tests on five undoped semimetals at 300 K, it had the wrong sign in two, and missed the measured coefficients by 8 to 79 μV/K, while it gave another, Fe₂VAl, a false gap of about 1 eV. In later tests with our DFT code on ScAs and WSi₂, whose bands overlap by over 1 eV, it had the right signs, and missed their small coefficients by up to 7 μV/K. Our only test on a doped crystal whose bands overlap by over 0.1 eV in r²SCAN was Cu₃SbSe₄, which is really a semiconductor, and there it missed measured coefficients by up to 370 μV/K. Those tests were with spin–orbit coupling."}, "notes": ["Each mass is that of one parabolic band with as many holes and the same conductivity or Seebeck coefficient. Those are of the holes alone, and count the undoped crystal's own among them.", "While one sign of carrier conducts, the coefficient depends on how the relaxation time changes with energy, and not on its length. The second set of values has scattering in proportion to the density of states, which in doped crystals missed measurements by more, nearly always falling short, and sometimes had the wrong sign. Among undoped semimetals it had the measured sign in CoSi, NbP, NbAs, TaAs and ScAs, but on r²SCAN's bands not in Fe₂VAl.", "Doping only moves the Fermi level in the static crystal's bands, which is crude at 10²¹ per cm³. Phonon drag and polarons are left out, and whether the crystal can be so doped or so heated isn't calculated.", "The remaining notes are on the crystal's structure and ground state.", "Pr is calculated as trivalent, with its 4f electrons held in the core, so their moment and levels are left out. Its PAW file is pslibrary's, regenerated with an added f projector that was set by agreement with VASP."], "caution": "Some of these results are doubtful; see the notes after them.", "structure": {"cell": {"a": 4.219}, "sites": [["Pr", "1a", 0, 0, 0], ["Rh", "3c", 0, 0.5, 0.5], ["C", "1b", 0.5, 0.5, 0.5]], "relaxed_in": "r²SCAN", "starting_structure": "a calculated one from the Materials Project"}, "values": {"net_doping_per_cm3": [1e+18, 1e+19, 1e+20, 1e+21], "seebeck_coefficient_microvolt_per_K": {"300 K": [-5, -5, -5, 0], "600 K": [-8, -8, -8, 3], "900 K": [-7, -7, -6, 10]}, "seebeck_coefficient_with_scattering_by_density_of_states_microvolt_per_K": {"300 K": [4, 4, 3, 1], "600 K": [8, 8, 7, 5], "900 K": [13, 13, 12, 5]}, "conductivity_over_relaxation_time_1e18_per_ohm_m_s": {"300 K": [170, 170, 170, 160], "600 K": [170, 170, 170, 160], "900 K": [170, 170, 170, 170]}, "undoped_seebeck_coefficient_microvolt_per_K": {"300 K": -5, "600 K": -8, "900 K": -7}, "undoped_seebeck_coefficient_with_scattering_by_density_of_states_microvolt_per_K": {"300 K": 4, "600 K": 8, "900 K": 13}, "undoped_conductivity_over_relaxation_time_1e18_per_ohm_m_s": {"300 K": 170, "600 K": 170, "900 K": 170}, "undoped_carriers_of_each_sign_per_cm3": {"300 K": 1.4e+21, "600 K": 1.4e+21, "900 K": 1.5e+21}, "fermi_level_below_the_valence_band_top_eV": {"300 K": [1.77, 1.77, 1.79, 1.91], "600 K": [1.78, 1.78, 1.79, 1.91], "900 K": [1.78, 1.78, 1.8, 1.91]}, "conductivity_mass_in_electron_masses": {"300 K": [0.35, 0.35, 0.35, 0.38], "600 K": [0.35, 0.35, 0.36, 0.37], "900 K": [0.36, 0.36, 0.36, 0.37]}, "seebeck_mass_in_electron_masses": {"300 K": [0.23, 0.24, 0.25, 0.47], "600 K": [0.29, 0.29, 0.3, 0.53], "900 K": [0.38, 0.38, 0.39, 0.63]}, "highest_power_factor_over_relaxation_time_1e10_W_per_m_K2_s": {"600 K": 0.12, "900 K": 1.6}, "doping_at_that_power_factor_per_cm3": {"600 K": 1e+21, "900 K": 1e+21}, "seebeck_coefficient_at_that_power_factor_microvolt_per_K": {"600 K": 3, "900 K": 10}, "overlap_of_these_bands_eV": 2.16}, "ground_state": {"method": "r²SCAN", "program": "our DFT code", "energy_above_hull_meV_per_atom": 12, "magnetic_order_without_4f_moments": "none"}, "notes_on_the_results": {"notes": ["The bands are r²SCAN's, corrected by a fit to HSE06's own levels at 78 k-points. Near the edges the fit misses a point that is left out of it by about 11 meV, on average.", "The bands have an overlap of 2.16 eV, against an overlap of 1.64 eV in r²SCAN. A narrow gap or an overlap can change much with the method, and these results with it. The 4f electrons of Pr are held in the core. That leaves out their moments, which would scatter the carriers, and their levels, which may lie in the gap and trap them.", "Within 0.3 eV of their top, the valence bands have maxima at R (one valley). Valleys with a barrier of under 15 meV between them count as one.", "These bands leave out spin–orbit coupling, which our DFT code can't give with the PAW files that we made to hold 4f in the core. It would change the coefficient wherever it splits or moves a band's edge. In VASP's r²SCAN, the bands have an overlap of 1.57 eV with it, and an overlap of 1.64 eV without.", "BoltzTraP2 interpolated the bands from 643 k-points that symmetry leaves distinct, and misses further points in and around the overlap by about 3 meV.", "If the real crystal has a gap, even HSE06 may leave it too narrow or closed, since the structure was relaxed without one, which can move the bonds that set it.", "The undoped crystal's own electrons and holes change the coefficient by 10 μV/K or more up to 10²⁰ per cm³ at 300 K, up to 10²¹ at 600 K and up to 10²¹ at 900 K, and the second set's often at heavier doping and lower temperature too. Those values, of which some even have their sign reversed, hang on the overlap, and on giving electrons and holes the same relaxation time.", "The undoped values hang on the overlap, and the coefficient above all on the assumption that electrons and holes have the same relaxation time. At 300, 600 and 900 K the two sets disagree even in its sign, so the bands alone don't settle it.", "The highest power factor is sought among the dopings of 10¹⁷ to 10²¹ per cm³ that give the coefficient the carriers' own sign, and leave the Fermi level within 0.5 eV of the overlap. At 600 and 900 K it is still rising at one of those limits. At 300 K there is no such doping. At 600 and 900 K its coefficient is under 100 μV/K in size, so the carriers' own conduction of heat would leave a poor thermoelectric."]}, "run_times": {"this_property": ["Our DFT code, r²SCAN single point with band energies, 8 runs (5 atoms, 686 k-points): from 5 s (bands at 8 k-points) to 13 s (bands at 244 k-points) on 4 vCPUs (AMD EPYC), summing to 63 s.", "Gaussian-process model of a hybrid's correction to the bands, 4 runs: 2 s each on 4 vCPUs (AMD EPYC), summing to 8 s.", "Our DFT code, HSE06 single point with band energies, 3 runs (5 atoms, 5×5×5 k-mesh, light settings): from 72 s (bands at 20 k-points) to 3.1 min (bands at 28 k-points) on 16 vCPUs (AMD EPYC), summing to 6.5 min.", "BoltzTraP2, band interpolation and Boltzmann transport (5 atoms, 10 bands, 643 irreducible k-points): 29 s on 4 vCPUs (AMD EPYC).", "BoltzTraP2, band interpolation and search for valleys (5 atoms, 10 bands, 643 irreducible k-points): 22 s on 4 vCPUs (AMD EPYC).", "Together these used 1.9 vCPU-hours."]}}